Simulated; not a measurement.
{"fragment": "Cl", "formula": "Cl", "covered_by": "Cl*, 9 in the cell, or 8.0 a nm²", "face": "Mo(110)", "about": "Part of a network of reactions for the thermal atomic layer deposition of Mo on itself. The slab was cut from the crystal at rev-vdW-DF2's lattice (a = 3.149 Å), and is 6.7 Å thick, with its lowest 50% of atoms held. In rev-vdW-DF2's tests of this slab with Cl, CO and an adatom, a finer k-mesh than the energies' moved an energy of adsorption by up to 0.03 eV (1.5%), a wider cell (where the site was the same) by 0.02 eV (0.8%), and more held layers by 0.02 eV (0.9%), where the percentages are of those energies' mean size. ", "method": "Plane-wave PAW DFT in our DFT code. rev-vdW-DF2 made the structures and vibrations, from starts that learned potentials proposed, and r²SCAN+rVV10, optB88-vdW and RPBE are single points on those structures. optB88-vdW is close kin to rev-vdW-DF2, so their agreement shows little. RPBE has no dispersion, so it binds large fragments too weakly, to the slab and to each other. A star marks what is adsorbed. Energies are electronic, with no zero-point energy unless they say so. PET-MAD ran with D3 dispersion. The slab is Mo64, with its lowest 32 atoms held, in a cell of 1.12 nm² by 22.5 Å, with a dipole correction. Its k-mesh is 2×2 shifted for structures and 3×3 for energies, which are extrapolated from a Gaussian smearing of 0.2 eV. Each energy had a search for lower electronic states. rev-vdW-DF2's also tested for a magnet, and the other methods have spin only where it found one. In a bond or a structure the slab's atoms are marked (s) and the layer's (l), and z is from the slab's highest atom under the layer alone. Atoms count as bonded within 1.22 times the sum of their covalent radii plus 0.1 Å, and hollows of different stacking aren't told apart. Wavenumbers are with the slab held still, so by the reduced mass the stretch of a bond to one of its atoms is too low, by up to about half where that atom is much the lighter. The layer is held still too, so the stretch of a heavy atom's bond to one of its light atoms can be several times too low. The layer's copies are spectators, and whatever the equation names is added to them. Every structure has that same count, which stay whole on the slab but are arranged anew, and its energy is taken against the layer alone, as its own search arranged it, which needn't be the lowest way. What is added can squeeze the spectators into the rest of a small cell, which can cost more than on a wide face at this coverage. Only a metal atom that is added, bare or in a complex, may bond to spectators, and not if one of its ligands is their like. Any other bond to one counts as another species, and so as another step. Whether such a layer would form, or last at a process's temperature, isn't tested here.", "the_layer_alone_in_rev-vdW-DF2": {"copies_by_their_bonds": {"Cl to 3 Mo": 8, "Cl to 4 Mo": 1}}, "known_errors": ["Against 9 binding energies of H, O and small molecules on Ru, Rh and Ir, derived from measurements, the mean absolute error was 0.33 eV (29% of the mean size) in rev-vdW-DF2, 0.49 (43%) in r²SCAN+rVV10, 0.33 (29%) in optB88-vdW and 0.29 (25%) in RPBE. In rev-vdW-DF2, all of them were too strong. RPBE's error is mostly that of NH₃ and two alkanes, which it binds too weakly or not at all. In rev-vdW-DF2, 7 differences between them of over 0.2 eV (0.61 on average) were 25% off, and 100% had the right sign. So rev-vdW-DF2 missed our pass mark (0.2 eV and 25%, with differences under 50% off and 85% right in sign). Trends between faces are barely tested. No measured case had a halogen, a precursor or a large ligand, or was on Mo or a compound.", "That check is of clean faces. Among spectators only two values were checked, water's binding among O on Ru and CO's barrier to burning among O on Rh (with 0.44 of a layer, against the measured 0.5), and the mean absolute error was 0.18 eV (20% of the mean size) in rev-vdW-DF2, 0.33 (37%) in r²SCAN+rVV10, 0.18 (21%) in optB88-vdW and 0.27 (30%) in RPBE. These are too few for a pass.", "A lower arrangement may exist. A fragment that is no step's reactant has seldom had such a start.", "Of 161 random states and tops on covered faces, a search twice as long from another seed found one lower by over 0.1 eV for 29 (18%), by 1.12 eV at most, and only a higher one for 25. It found one for 1 of the 2 that had none.", "In 14 random cases with no spin in the narrower cells, VASP's r²SCAN+rVV10 gave the saddles' heights over their two ends within 0.008 eV of this program's on average (1.0% of their mean size), and 0.04 eV at worst."], "search": "The learned potential PET-MAD relaxed 56 starts, and then 32 changes to the lowest. Another learned potential relaxed the lowest again. DFT relaxed 6 of the proposed structures.", "reaction": "Cl(g) → Cl*", "its_energy_eV": {"covered": {"rev-vdW-DF2": -3.37, "r²SCAN+rVV10": -3.47, "optB88-vdW": -3.27, "RPBE": -2.53, "range": "0.94 eV, 30% of their mean size (0.20 eV without RPBE)", "signs": "agree"}, "clean": {"rev-vdW-DF2": -4.42, "r²SCAN+rVV10": -4.57, "optB88-vdW": -4.37, "RPBE": -3.83}}, "rise_from_the_clean_face_eV": {"rev-vdW-DF2": 1.05, "r²SCAN+rVV10": 1.1, "optB88-vdW": 1.1, "RPBE": 1.3, "range": "0.25 eV, 22% of their mean size (0.05 eV without RPBE)", "signs": "agree"}, "in_rev-vdW-DF2": {"bonded": "Cl to 3 Mo", "bonded_on_the_clean_face": "Cl to 3 Mo", "bonds_to_the_slab_Å": {"Cl1–Mo(s)": [2.5, 2.55, 2.59]}, "bader_charge_e": -0.55, "work_function_eV": {"the_layer_alone": 4.59, "with_it": 4.63}, "wavenumbers_cm-1": "159 183 235", "to_the_nearest_spectators_Å": ["Cl1–Cl(l) 3.14", "Cl1–Cl(l) 3.30", "Cl1–Cl(l) 3.30"], "structure_Å": "Cl1 0.00 0.00 1.68; Mo(s) -1.45 -0.90 -0.27; Mo(s) 1.26 -0.94 -0.27; Mo(s) 0.32 1.63 -0.25; Cl(l) 2.52 -1.87 1.68; Cl(l) -2.84 -1.67 1.66; Cl(l) 0.71 3.22 1.66"}, "run_times": ["a search for a fragment's layers with the learned potential PET-MAD (80 atoms): 1,005 s on 16 vCPUs (AMD EPYC).", "anneals by molecular dynamics, and relaxations with a learned potential, and not DFT, 2 runs (73 to 74 atoms): 76 s each on one shared H100.", "relaxations with a learned potential, and not DFT, 3 runs (73 to 74 atoms): 2 s each on one shared H100.", "rev-vdW-DF2 relaxation of a slab in our DFT code, 15 runs (73 to 74 atoms): 29 to 140 s each on 16 vCPUs (AMD EPYC, Intel Xeon).", "rev-vdW-DF2 single point on a slab in our DFT code, with a search for lower electronic states, 3 runs (73 to 74 atoms): 35 to 281 s each on 16 vCPUs (AMD EPYC, Intel Xeon).", "a search for a fragment's poses with the learned potential PET-MAD (65 atoms): 40 s on 16 vCPUs (AMD EPYC).", "a search for a fragment's poses among spectators with the learned potential PET-MAD (74 atoms): 244 s on 16 vCPUs (AMD EPYC).", "r²SCAN+rVV10 single point on a slab in our DFT code, with a search for lower electronic states, 2 runs (73 to 74 atoms): 123 to 142 s each on 16 vCPUs (AMD EPYC).", "optB88-vdW single point on a slab in our DFT code, with a search for lower electronic states, 2 runs (73 to 74 atoms): 39 to 40 s each on 16 vCPUs (AMD EPYC).", "RPBE single point on a slab in our DFT code, with a search for lower electronic states, 2 runs (73 to 74 atoms): 27 to 28 s each on 16 vCPUs (AMD EPYC).", "rev-vdW-DF2 force constants of an adsorbate by finite differences in our DFT code (74 atoms): 65 s on 16 vCPUs (AMD EPYC)."]}